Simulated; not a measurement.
{"formula": "Y3Ga5O12", "space_group": "Ia-3d", "property": "refractive index and optical absorption", "method": {"name": "r²SCAN by independent particles, moved to HSE06's gap, without excitons, local fields, phonons or spin–orbit coupling", "program": "dft", "known_error": "In our tests on 54 crystals with direct gaps over 1.2 eV, it missed the refractive index measured below the gap by 3% on average, while Abbe numbers were about a quarter too high, and absorption near the edge was often only half the measured."}, "notes": ["The remaining notes are on the crystal's structure and ground state.", "The gap in r²SCAN is typically 20 to 30% too narrow, by our tests."], "values": {"refractive_index_at_long_wavelengths": 1.89, "electronic_permittivity": 3.57, "refractive_index_at_589_nm": 1.92, "abbe_number": 49, "onset_of_direct_absorption_at_1_per_μm_eV": 5.36, "onset_above_band_gap_eV": 0.01, "onset_of_direct_absorption_at_10_per_μm_eV": 6.15, "direct_absorption_at_589_nm_per_μm": 0, "efficiency_of_an_ideal_solar_cell_0.5_μm_thick_by_direct_absorption_percent": 0.0}, "measured": ["The measured refractive index is 1.916, for light of 1,086.7 nm, by minimum deviation, on a single crystal (Holton et al., AFML-TR-74-126, 1974).", "An index that is measured with visible or near-infrared light lies above its long-wavelength limit, and the more so the nearer the light is to the gap.", "Measured: electronic permittivity 3.72 (garnet).", "Measured: refractive index 1.93 (single crystal, at 633 nm).", "Measured: refractive index 1.931 (at 696.1 nm, minimum deviation)."], "structure": {"cell": {"a": 12.282}, "sites": [["Y", "24c", 0.125, 0, 0.25], ["Ga", "16a", 0, 0, 0], ["Ga", "24d", 0.375, 0, 0.25], ["O", "96h", 0.0276, 0.0552, 0.6499]], "relaxed_in": "r²SCAN", "starting_structure": "a measured one from the Crystallography Open Database"}, "ground_state": {"method": "r²SCAN", "program": "dft", "energy_above_hull_meV_per_atom": 0, "magnetic_order": "none"}, "notes_on_the_results": {"notes": ["Every transition is moved up by 1.08 eV, which makes the least direct gap 5.35 eV, as in HSE06. That is also its band gap.", "The transition across r²SCAN's least direct gap, at Γ, is allowed: its Kane energy 2|p|²/m is 6.96 eV, as a mean over polarisations. That is summed over the 6 transitions within about 0.03 eV of the lowest.", "Up to 12 eV, the mean ε₂, smoothed, has peaks of 5.4 at 8.9 eV and 5.7 at 10.6 eV.", "The onsets share the error of HSE06's gap. In our tests on crystals other than halides to which it gave 4 to 6 eV, HSE06 missed 14 measured band gaps by 0.4 eV on average, nearly always too narrow, and 28 edges of absorption by as much, either way."]}, "run_times": {"this_property": ["HSE06 single point (80 atoms, 2×2×2 k-mesh): 24 s on 32 vCPUs (AMD EPYC).", "r²SCAN single point with independent-particle optics, 2 runs (80 atoms, 3×3×3 k-mesh): 41 s (1 k-point for the optics, 187 empty bands) and 12 min (271 empty bands) on 16 vCPUs (AMD EPYC).", "Together these used 3.6 vCPU-hours."]}}